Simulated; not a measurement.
{"formula": "FrEuO2", "space_group": "P6_3/mmc", "property": "magnetic ground state among collinear orders", "method": {"name": "r²SCAN", "program": "dft", "known_error": "On compounds whose moments are Eu's in our tests, it told rightly whether a magnet has a net moment or is an antiferromagnet in 40 of 65, gave a net moment to 25 of the 51 antiferromagnets, and gave moments to all 6 that have no magnetic order."}, "notes": ["The moments are spins alone, and a site's is that within a sphere whose radius is about 0.4 of its atom's shortest bond.", "The values with spin–orbit coupling rest on a further run, with no atom moved and the spins started along c. All the others leave it out.", "Nearly all the compounds of Fr from which the hull is built are copies of like elements' compounds, so a missing competing phase is likelier than usual.", "r²SCAN puts Eu's filled 4f levels too high, which narrows the gap of a compound of divalent Eu or closes it, and its volume can be 5% too small. It also binds trivalent Eu too weakly, by about 0.6 eV for each Eu atom beyond its usual error, in our test against measurement.", "Beside the open 4f shell of trivalent Ce, Eu or Yb, the gap in r²SCAN usually opens at the 4f levels, and was 4 to 8 times too narrow in our tests on five oxides."], "caution": "Some of these results are doubtful; see the notes after them.", "structure": {"cell": {"a": 3.665, "c": 13.828}, "sites": [["Fr", "2c", "1/3", "2/3", 0.25], ["Eu", "2a", 0, 0, 0], ["O", "4f", "1/3", "2/3", 0.5806]], "relaxed_in": "r²SCAN", "starting_structure": "a guess, made by putting other elements into another crystal's structure, with its cell estimated from like compounds, by learned potentials and a fit to DFT's volumes"}, "values": {"magnetic_order": "ferromagnetic", "kind_of_order_is_decided_in_this_method": false, "net_moment_μB_per_formula_unit": 6.0, "magnetisation_T": 0.87, "site_moments_μB": {"Eu": 6.04, "O": -0.11}, "with_spin_orbit": {"sizes_of_spin_moments_μB": {"Eu": 6.0}, "net_spin_moment_μB_per_formula_unit": 5.97}, "without_it_on_the_same_k_points": {"sizes_of_spin_moments_μB": {"Eu": 6.04}, "net_spin_moment_μB_per_formula_unit": 6.0}, "list_of_orders": [{"order": "parallel spins", "energy_meV_per_magnetic_atom": 0}, {"order": "spins opposed in none of the Eu–Eu pairs at 3.67 Å, none at 6.35 Å and half at 6.91 Å", "energy_meV_per_magnetic_atom": 0.1}, {"order": "spins opposed in none of the Eu–Eu pairs at 3.67 Å, none at 6.35 Å and all at 6.91 Å", "energy_meV_per_magnetic_atom": 0.3}, {"order": "spins opposed in 1/3 of the Eu–Eu pairs at 3.67 Å, 2/3 at 6.35 Å and none at 6.91 Å", "energy_meV_per_magnetic_atom": 6.4}]}, "ground_state": {"method": "r²SCAN", "program": "dft", "energy_above_hull_meV_per_atom": 0}, "notes_on_the_results": {"notes": ["By their coarse meshes of k-points, the list's energies can be several meV off.", "Its Eu has a moment of about 6 μB, which marks it as trivalent, or nearly so. The real trivalent ion has no moment in its ground state, since its orbital moment, which is left out here, cancels its spin. r²SCAN also puts its one empty majority-spin 4f level at or just above the Fermi level, which closes any real gap or makes it far too narrow.", "The magnetic order is undecided, since the lowest states are too close to rank with confidence. One of them has opposed spins and no net moment, and the values are for another.", "This is the lowest state found from nine collinear starts. The list's distances and energies, per Eu, are from rougher runs with fewer k-points, on the structure relaxed from parallel spins. With the full k-points, and relaxed only where that promised a gain, the best other state of short period (spins opposed in none of the pairs at 3.67 Å, none at 6.35 Å and all at 6.91 Å) lies 0.2 meV per Eu higher. An order that turns over less often, as with two layers up and two down, or unevenly, as with one spin in four, lies closer to parallel spins, at +0.1 meV per Eu with the full k-points, but isn't counted as the best other state. The list leaves out further states, from +12.5 up."]}}